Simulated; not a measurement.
{"formula": "IrCu2Zn", "space_group": "I-4m2", "property": "relaxed structure and formation energy", "method": {"name": "r²SCAN", "program": "dft", "known_error": "On alloys and other crystals with few anions or none in our tests, it missed measured formation enthalpies by 0.05 eV per atom and volumes by 1.5% on average. Its competing phases and elements may have used any of our builds. Put on one zero, their energies agreed within 0.13 meV per atom in nine of ten, but about one magnetic run in fifty ended in another state."}, "notes": ["A learned potential took the relaxation's first steps, and DFT finished it. No distortion of lower symmetry was looked for, except any that an order of spins or orbitals brings, so the crystal may be unstable against one.", "The values with spin–orbit coupling rest on a further run, with no atom moved. All the others leave it out.", "The hull is built from a list of measured and predicted phases of these elements, in the same method. Most of those were relaxed by a learned potential and then loosely by DFT, which in a few left the potential's cell as it was.", "In our tests the cohesive energies of 22 transition metals missed by 0.4 eV per atom on average, and a compound carries its elements' errors in proportion.", "The states at the Fermi level are averaged over about 0.1 eV.", "A label such as Cu1 counts that element's sites, in the structure's order.", "The formation energy is relative to fcc Ir, fcc Cu and hcp Zn."], "values": {"formation_energy_eV_per_atom": -0.05, "energy_above_hull_meV_per_atom": 70, "cohesive_energy_eV_per_atom": 4.15, "band_gap_eV": 0.0, "states_at_fermi_level_per_eV_per_atom": 0.46, "unenhanced_sommerfeld_coefficient_mJ_per_K2_per_mol_of_atoms": 1.09, "density_g_per_cm3": 12.6, "volume_Å3_per_atom": 12.68, "magnetic_order": "none", "formation_energy_with_spin_orbit_eV_per_atom": -0.046, "band_gap_with_spin_orbit_eV": 0.0, "states_at_fermi_level_with_spin_orbit_per_eV_per_atom": 0.48, "dimensions_of_bonding": 3, "is_polar": false, "nearest_neighbours_Å": {"Cu–Cu": 2.59, "Ir–Cu": 2.59, "Ir–Zn": 2.59}, "neighbours": {"Ir": "8 Cu (4 at 2.59 and 4 at 2.68 Å) and 4 Zn at 2.59 Å [cuboctahedron]", "Cu1": "4 Cu at 2.59 Å, 4 Zn at 2.59 Å and 4 Ir at 2.68 Å [cuboctahedron]", "Cu2": "4 Ir at 2.59 Å, 4 Cu at 2.59 Å and 4 Zn at 2.68 Å [cuboctahedron]", "Zn": "4 Ir at 2.59 Å and 8 Cu (4 at 2.59 and 4 at 2.68 Å) [cuboctahedron]"}, "shortest_distances_of_other_pairs_Å": {"Ir–Ir": 3.79, "Zn–Zn": 3.79}, "lowest_mixture_of_other_formulas": [{"formula": "IrZn", "space_group": "C2/m", "share_of_atoms": 0.5, "formation_energy_eV_per_atom": -0.24, "structure_is_from": "OQMD"}, {"formula": "Cu", "share_of_atoms": 0.5}], "energy_above_that_mixture_meV_per_atom": 70}, "structure": {"cell": {"a": 3.786, "c": 7.078}, "sites": [["Ir", "2a", 0, 0, 0], ["Cu", "2b", 0, 0, 0.5], ["Cu", "2c", 0, 0.5, 0.25], ["Zn", "2d", 0, 0.5, 0.75]], "relaxed_in": "r²SCAN", "before_relaxation": {"source": "a calculated one from the Alexandria database", "space_group": "I-4m2", "cell": {"a": 3.84, "c": 7.139}, "sites": [["Ir", "2a", 0, 0, 0], ["Cu", "2b", 0, 0, 0.5], ["Cu", "2c", 0, 0.5, 0.25], ["Zn", "2d", 0, 0.5, 0.75]]}}, "notes_on_the_results": {"notes": ["Another structure of this formula, one from Alexandria in space group P4/mmm, lies 54 meV per atom below the crystal. That structure has a formation energy of −0.104 eV per atom and 12.6 Å³ per atom, and is listed with 4 atoms in its primitive cell. On its own mesh of k-points, that structure's gap is zero in r²SCAN.", "No lower state came from starting with parallel or opposed spins."]}, "run_times": {"relaxation_and_ground_state": ["The learned potential PET-MAD, first guess at the structure, which DFT may not use (4 atoms): 17 s on 4 vCPUs (Intel Xeon).", "r²SCAN single point, 8 runs: from 9 s (4 atoms, 200 k-points, spin-polarised) to 47 s (8 atoms, 300 k-points, spin-polarised, light settings) on 4 vCPUs (Intel Xeon), summing to 2.8 min.", "r²SCAN relaxation (4 atoms, 800 k-points, 5 steps): 22 s on 4 vCPUs (Intel Xeon).", "r²SCAN relaxation (4 atoms, 4,500 k-points, 6 steps): 30 s on 16 vCPUs (Intel Xeon).", "r²SCAN single point with band energies (4 atoms, 864 k-points, bands at 336 k-points): 21 s on 4 vCPUs (Intel Xeon).", "r²SCAN single point with density of states (4 atoms, 15×15×15 k-mesh): 30 s on 4 vCPUs (Intel Xeon).", "r²SCAN+SOC single point with density of states (4 atoms, 15×15×15 k-mesh): 45 s on 16 vCPUs (Intel Xeon).", "Together these used 37 vCPU-minutes."]}}